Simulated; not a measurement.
{"formula": "RbCuTeBr6", "space_group": "C2", "property": "relaxed structure and formation energy", "method": {"name": "r²SCAN+rVV10", "program": "dft"}, "notes": ["A learned potential took the relaxation's first steps, and DFT finished it. No distortion of lower symmetry was looked for, except any that an order of spins or orbitals brings, so the crystal may be unstable against one.", "The values with spin–orbit coupling rest on a further run, with no atom moved. All the others leave it out.", "The hull is built from a list of measured and predicted phases of these elements, in the same method. Most of those were relaxed by a learned potential and then loosely by DFT, which in a few left the potential's cell as it was.", "In our tests the cohesive energies of 22 transition metals missed by 0.4 eV per atom on average, and a compound carries its elements' errors in proportion.", "A label such as Br1 counts that element's sites, in the structure's order.", "The formation energy is relative to bcc Rb, fcc Cu, trigonal Te and solid Br₂.", "Our list of phases has no other structure of this formula, so none was compared.", "r²SCAN binds monovalent Cu in halides too weakly against divalent Cu and the metal, by 0.3 to 0.5 eV for each Cu atom in our tests against measurement. So it makes the real CuCl, CuBr and CuI unstable, and halides with less Cu too stable.", "r²SCAN+rVV10 puts Cu's and Ag's filled d levels too high, so such a compound's gap is typically 1 to 2 eV too narrow, and can close.", "With spin–orbit coupling a gap in r²SCAN+rVV10 is usually too narrow, so it needn't be nearer the real one than the gap without."], "structure": {"cell": {"a": 6.74, "b": 13.039, "c": 7.103, "beta": 97.56}, "sites": [["Rb", "2a", 0, 0, 0], ["Cu", "2b", 0, 0.406, 0.5], ["Te", "2b", 0, 0.6961, 0.5], ["Br", "4c", 0.162, 0.533, 0.3121], ["Br", "4c", 0.2161, 0.2177, 0.1996], ["Br", "4c", 0.227, 0.8251, 0.3111]], "relaxed_in": "r²SCAN+rVV10", "before_relaxation": {"source": "a calculated one from the Alexandria database", "space_group": "C2", "cell": {"a": 6.909, "b": 13.444, "c": 7.449, "beta": 97.3}, "sites": [["Rb", "2a", 0, 0, 0], ["Cu", "2b", 0, 0.4089, 0.5], ["Te", "2b", 0, 0.6971, 0.5], ["Br", "4c", 0.1676, 0.5372, 0.3309], ["Br", "4c", 0.2274, 0.2128, 0.207], ["Br", "4c", 0.2297, 0.8262, 0.3228]]}}, "values": {"formation_energy_eV_per_atom": -0.714, "energy_above_hull_meV_per_atom": 78, "cohesive_energy_eV_per_atom": 2.53, "band_gap_eV": 1.35, "gap_is_direct": false, "least_direct_gap_eV": 1.38, "density_g_per_cm3": 4.06, "volume_Å3_per_atom": 34.38, "magnetic_order": "none", "formation_energy_with_spin_orbit_eV_per_atom": -0.708, "band_gap_with_spin_orbit_eV": 1.13, "least_direct_gap_with_spin_orbit_eV": 1.15, "dimensions_of_bonding": 3, "is_polar": true, "nearest_neighbours_Å": {"Cu–Br": 2.38, "Te–Br": 2.69, "Rb–Br": 3.4}, "neighbours": {"Rb": "6 Br (2 at 3.40 and 4 at 3.41 Å) [RbBr₆ octahedron, angles 67 to 103°]", "Cu": "4 Br (2 at 2.38 and 2 at 2.47 Å) [CuBr₄ tetrahedron, angles 96 to 127°]", "Te": "6 Br (2 at 2.69, 2 at 2.74 and 2 at 2.81 Å) [TeBr₆ octahedron, angles 82 to 104°]", "Br1": "1 Cu at 2.47 Å, 1 Te at 2.81 Å (Cu–Br–Te 91°) and 1 Rb at 3.41 Å", "Br2": "1 Te at 2.69 Å and 1 Rb at 3.41 Å", "Br3": "1 Cu at 2.38 Å, 1 Te at 2.74 Å (Cu–Br–Te 116°) and 1 Rb at 3.40 Å"}, "lowest_mixture_of_other_formulas": [{"formula": "Rb2TeBr6", "space_group": "I4/m", "share_of_atoms": 0.5, "formation_energy_eV_per_atom": -1.188, "structure_is_from": "the Materials Project"}, {"formula": "CuBr2", "space_group": "C2/m", "share_of_atoms": 0.296, "formation_energy_eV_per_atom": -0.422, "structure_is_from": "the Materials Project"}, {"formula": "TeBr4", "space_group": "C2/c", "share_of_atoms": 0.154, "formation_energy_eV_per_atom": -0.4, "structure_is_from": "the Materials Project"}, {"formula": "CuTe2Br", "space_group": "P2_1/c", "share_of_atoms": 0.049, "formation_energy_eV_per_atom": -0.239, "structure_is_from": "the Materials Project"}], "energy_above_that_mixture_meV_per_atom": 78}, "notes_on_the_results": {"notes": ["Through its 4 Br, Cu shares an edge with 1 Te, and corners with 2 Te. Through its 6 Br, Te shares an edge with 1 Cu, and corners with 2 Cu. That count leaves out Rb.", "No moments survive from a start with parallel spins.", "The band gap is indirect, from Γ to a point near k = (0.22, 0, −0.22). At their nearest, the two edges' k-points lie 0.27 Å⁻¹ apart. The least direct gap lies at a point near k = (0.17, 0, −0.26). Here k is in the reciprocal axes of the conventional cell."], "on_the_method": {"known_error": "On compounds with a large volume per atom in our tests, it missed measured formation enthalpies by 0.06 eV per atom and volumes by 1.7% on average. Its competing phases and elements may have used any of our builds. Put on one zero, their energies agreed within 0.13 meV per atom in nine of ten, but about one magnetic run in fifty ended in another state."}}, "run_times": {"relaxation_and_ground_state": ["The learned potential PET-MAD, first guess at the structure, which DFT may not use (9 atoms): 9 s on 4 vCPUs (Intel Xeon).", "r²SCAN+rVV10 single point, 3 runs (9 atoms): from 9 s (3×3×3 k-mesh) to 37 s (135 k-points) on 4 vCPUs (Intel Xeon), summing to 66 s.", "r²SCAN+rVV10 relaxation (9 atoms, 36 k-points, 11 steps): 23 s on 16 vCPUs (Intel Xeon).", "r²SCAN+rVV10 single point with band energies, 2 runs (9 atoms, 36 k-points): 13 s (bands at 79 k-points) and 16 s (bands at 75 k-points) on 16 vCPUs (Intel Xeon).", "r²SCAN+rVV10 single point with band energies (9 atoms, 36 k-points, bands at 11 k-points): 22 s on 4 vCPUs (Intel Xeon).", "r²SCAN+rVV10+SOC single point with band energies, 2 runs (9 atoms, 3×3×3 k-mesh): 11 s (bands at 14 k-points) and 23 s (with a search for the band edges over many further k-points) on 16 vCPUs (Intel Xeon).", "Together these used 29 vCPU-minutes."]}}